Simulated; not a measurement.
{"material": "amorphous SiO₂/largely crystalline HfO₂ with an oxide layer of 50% Be and 50% Sn", "family": "dipole layers between amorphous silica and largely crystalline hafnia", "design": {"dopant": "Sn", "codopant": "Be", "share": 50}, "added_cations_1e14_per_cm2": {"Be": 3.63, "Sn": 3.63}, "method": "Learned potentials made this structure. NEP89 quenched the two films, and PET-MAD relaxed them, and then, with every mass set to 25 u, melted the middle of the stack at 5000 K, held it at 3200 K for 4.5 ps, cooled it to 1400 K in 9 ps and then to 100 K, and relaxed it. r²SCAN at 500 eV (PAW, Γ point, dipole correction) then relaxed it for up to 12 steps, towards 0.12 eV/Å. Atoms tagged 0 stayed where the potentials put them, and those tagged 2 moved as one body. The undoped stacks' and crystalline oxides' values were calculated beforehand in the DFT code, with the same PAW files. A threshold shift is the vacuum step of a blank, which is the same stack with a layer of HfO₂, less this stack's.", "check_against_measurements": "This method missed its check: for six elements, differences between mean shifts were 0.32 V off, where 0.25 was allowed and predicting no change gives 0.44. That supports a large change's direction, and not its size. The other quantities are unchecked. No measured shift was compared for Be. No measured shift was compared for Sn.", "limits": "There is no silicon channel, gate metal or fixed charge, and the layer was put at the interface by hand. The potentials have no explicit long-range electrostatics. PET-MAD's energies favour large dipoles more than r²SCAN's do, so it probably exaggerates differences between layers. The slab's free faces can set its gap. The melt's height is fixed by an assumed volume for each oxide, which the added thickness mostly repeats.", "note": "This is one small glass. Its step scatters from glass to glass by 0.6 to 1.2 V, depending on the layer, so only the mean of many is a prediction. A state's shares are as the DFT code divides it among the atoms, and another division would give other shares.", "zero_of_the_shifts": "The blank only adds HfO₂ to HfO₂, which should shift nothing, yet its vacuum step lies 0.26 ± 0.05 V from that of the stack with no layer, for an unknown cause. So the zero of these shifts is unsure by about that much, and those from the blank were mostly more negative than the measured ones.", "threshold_shift_of_all_cells_V": {"mean": -0.002, "standard_error": 0.074, "cells": 120, "mean_from_the_stack_with_no_layer": 0.257}, "r2SCAN": {"vacuum_step_hafnia_less_silica_eV": -0.539, "slab_gap_eV": 3.169, "highest_filled_state_shares": {"O": 0.95, "Si": 0.0, "Hf": 0.04, "Be": 0.0, "Sn": 0.0}, "lowest_empty_state_shares": {"O": 0.58, "Si": 0.04, "Hf": 0.02, "Be": 0.02, "Sn": 0.34}, "threshold_shift_V": -0.468, "largest_force_left_eV_per_angstrom": 0.635, "dopants": {"Be": {"effective_coordination_number": 3.09, "oxygen_bond_angstrom": 1.585, "share_of_its_oxygens_on_Si": 0.69, "share_of_its_oxygens_on_Hf": 0.23}, "Sn": {"effective_coordination_number": 5.25, "oxygen_bond_angstrom": 2.054, "share_of_its_oxygens_on_Si": 0.45, "share_of_its_oxygens_on_Hf": 0.5}}, "Si_O_Si_bridges": 40, "oxygens_on_one_Si": 15, "O_O_bonds": 0}, "structure_from_the_learned_potentials": {"cell_angstrom": [10.5, 10.5, 28.0], "elements": "O Si O Si O O O O O O Si O Si O O O O Si O Si O O O Si O O Si O O O O Si Si Si O O Si O Si O O O O O O O Si Si Si O Si O Si Si O Si O O O O Si O Si Si O O O O O O Si O O Hf O O Hf Hf Hf Hf O Hf O O Hf O Hf Hf Hf Hf O Hf O O O Hf O O Hf Hf O O O O O O O O O O O Hf Hf O O O O O Hf O Hf Hf O Hf Hf O O O Hf O O O O O O O Hf O O O O O O O O Be O Sn O O O O Sn O O Sn Be Sn O Be Be O O O", "tags": "01110011101001001010010001100110000011100011000111010000011110111111101121121222211212222111122112211222212212121121222121121112222112111112121111111111111111111111", "positions_angstrom": [[3.092, 1.121, 7.524], [2.728, 9.5, 13.342], [5.236, 6.019, 9.861], [6.881, 8.731, 12.849], [2.183, 6.984, 5.733], [3.866, 6.94, 7.773], [1.896, 2.485, 9.251], [9.947, 7.966, 9.994], [5.306, 2.271, 13.212], [9.058, 6.115, 8.442], [5.15, 0.747, 13.675], [5.565, 9.463, 7.366], [1.804, 0.98, 8.489], [0.107, 5.515, 10.309], [3.583, 2.873, 5.71], [0.832, 9.074, 6.371], [6.313, 2.639, 9.676], [8.568, 6.41, 6.932], [1.696, 0.019, 9.809], [7.041, 9.083, 7.927], [3.903, 4.361, 8.007], [2.384, 9.962, 17.298], [1.005, 6.893, 8.044], [4.42, 4.039, 6.493], [9.868, 6.897, 6.042], [6.021, 7.756, 11.891], [8.79, 9.001, 10.498], [9.535, 0.22, 5.363], [8.294, 2.97, 7.993], [0.613, 0.798, 12.513], [7.1, 8.015, 14.337], [8.001, 0.454, 5.896], [0.483, 0.132, 6.098], [3.167, 1.306, 5.919], [6.786, 10.088, 5.158], [8.024, 4.979, 6.309], [2.624, 3.573, 10.251], [0.019, 4.59, 15.56], [0.838, 5.17, 11.691], [7.524, 7.674, 7.174], [7.779, 2.079, 5.717], [0.487, 0.898, 7.545], [7.479, 9.01, 9.501], [7.822, 9.341, 16.965], [7.997, 10.326, 7.425], [5.934, 3.531, 6.699], [3.774, 6.914, 6.129], [7.829, 2.934, 9.532], [0.785, 10.391, 11.17], [3.65, 7.792, 10.758], [7.532, 3.424, 6.641], [6.516, 4.07, 11.917], [3.947, 5.738, 8.88], [5.308, 9.598, 5.769], [4.627, 8.132, 5.417], [0.841, 7.464, 6.52], [4.285, 0.281, 5.351], [10.359, 5.101, 12.966], [8.275, 8.74, 11.996], [1.675, 9.934, 14.472], [0.339, 0.299, 14.082], [4.343, 5.45, 5.665], [10.36, 6.624, 9.199], [4.864, 6.862, 11.236], [8.719, 3.143, 10.792], [1.606, 3.773, 11.538], [4.056, 3.196, 10.803], [2.686, 5.212, 9.787], [9.754, 10.311, 10.606], [1.712, 0.873, 5.286], [10.392, 5.77, 14.456], [3.751, 0.173, 13.002], [3.517, 3.002, 20.835], [6.214, 8.108, 17.698], [8.007, 3.716, 16.944], [8.718, 8.249, 22.79], [1.108, 8.327, 17.625], [10.015, 2.998, 22.418], [2.103, 8.25, 21.317], [4.767, 2.998, 22.419], [6.238, 9.998, 21.028], [8.891, 3.034, 18.684], [10.174, 1.157, 19.023], [8.767, 6.497, 20.832], [8.966, 10.042, 18.684], [8.717, 1.251, 22.79], [10.014, 6.497, 22.418], [10.016, 9.997, 22.419], [7.352, 1.248, 21.314], [6.14, 1.158, 16.916], [2.364, 1.244, 19.178], [3.832, 2.988, 18.659], [4.459, 5.815, 12.446], [8.767, 9.997, 20.832], [3.469, 8.251, 22.793], [9.076, 2.776, 15.391], [7.872, 1.344, 15.973], [3.468, 4.755, 22.794], [2.102, 4.751, 21.318], [3.65, 6.422, 18.713], [1.714, 9.15, 11.937], [0.659, 4.748, 22.84], [3.468, 1.251, 22.792], [8.718, 4.75, 22.791], [0.99, 6.5, 21.029], [7.585, 8.264, 19.228], [8.768, 2.998, 20.831], [5.911, 8.247, 22.838], [10.37, 9.98, 17.098], [6.24, 2.998, 21.029], [7.582, 4.766, 19.159], [4.766, 9.997, 22.419], [1.091, 1.179, 17.557], [3.506, 8.153, 13.71], [5.91, 1.248, 22.841], [5.003, 6.551, 17.12], [0.989, 2.998, 21.03], [0.989, 10.0, 21.03], [7.353, 4.748, 21.314], [10.164, 8.293, 19.081], [2.102, 1.25, 21.318], [8.968, 6.6, 18.663], [4.822, 8.149, 19.143], [7.352, 8.249, 21.315], [3.809, 9.995, 18.75], [2.368, 4.68, 19.157], [4.861, 1.253, 18.751], [3.517, 10.0, 20.834], [4.766, 6.498, 22.418], [6.238, 6.498, 21.027], [3.518, 6.501, 20.834], [7.636, 1.271, 18.889], [5.276, 9.803, 17.31], [0.66, 8.249, 22.842], [10.123, 4.95, 18.638], [6.503, 5.221, 14.927], [6.316, 4.845, 17.32], [8.419, 3.183, 13.623], [4.892, 4.748, 18.863], [0.66, 1.248, 22.842], [10.015, 7.313, 16.791], [5.91, 4.747, 22.84], [5.338, 3.051, 17.024], [0.229, 1.522, 15.107], [2.391, 2.944, 17.184], [5.549, 3.277, 10.866], [9.597, 9.751, 14.172], [2.943, 6.272, 13.83], [6.296, 10.217, 13.054], [1.173, 6.742, 14.625], [2.075, 6.434, 17.289], [1.805, 6.458, 12.056], [1.143, 4.567, 17.365], [8.977, 6.588, 14.552], [2.36, 8.203, 19.208], [5.369, 4.217, 13.59], [7.967, 3.455, 12.204], [8.949, 8.521, 15.548], [7.563, 6.571, 17.174], [2.318, 7.763, 11.376], [7.407, 6.421, 14.601], [10.359, 2.823, 17.276], [3.656, 4.641, 14.613], [5.145, 0.722, 15.261]]}, "structure_after_r2SCAN": {"cell_angstrom": [10.5, 10.5, 28.0], "elements": "O Si O Si O O O O O O Si O Si O O O O Si O Si O O O Si O O Si O O O O Si Si Si O O Si O Si O O O O O O O Si Si Si O Si O Si Si O Si O O O O Si O Si Si O O O O O O Si O O Hf O O Hf Hf Hf Hf O Hf O O Hf O Hf Hf Hf Hf O Hf O O O Hf O O Hf Hf O O O O O O O O O O O Hf Hf O O O O O Hf O Hf Hf O Hf Hf O O O Hf O O O O O O O Hf O O O O O O O O Be O Sn O O O O Sn O O Sn Be Sn O Be Be O O O", "tags": "01110011101001001010010001100110000011100011000111010000011110111111101121121222211212222111122112211222212212121121222121121112222112111112121111111111111111111111", "positions_angstrom": [[3.092, 1.121, 7.524], [2.67, 9.384, 13.224], [5.25, 6.02, 9.815], [6.833, 8.652, 12.76], [2.183, 6.984, 5.733], [3.866, 6.94, 7.773], [1.839, 2.481, 9.216], [9.99, 7.846, 10.059], [5.241, 2.15, 12.666], [9.058, 6.115, 8.442], [5.098, 0.67, 13.331], [5.565, 9.463, 7.366], [1.804, 0.98, 8.489], [0.128, 5.333, 10.172], [3.583, 2.873, 5.71], [0.832, 9.074, 6.371], [6.405, 2.189, 9.791], [8.568, 6.41, 6.932], [1.698, -0.015, 9.769], [7.041, 9.083, 7.927], [3.903, 4.361, 8.007], [2.067, 9.785, 17.025], [1.005, 6.893, 8.044], [4.42, 4.039, 6.493], [9.868, 6.897, 6.042], [5.916, 7.727, 11.836], [8.795, 8.88, 10.484], [9.535, 0.22, 5.363], [8.294, 2.97, 7.993], [0.608, 0.775, 12.384], [6.983, 8.027, 14.28], [8.001, 0.454, 5.896], [0.483, 0.132, 6.098], [3.167, 1.306, 5.919], [6.786, 10.088, 5.158], [8.024, 4.979, 6.309], [2.637, 3.534, 10.198], [-0.206, 4.456, 15.359], [0.787, 5.039, 11.598], [7.524, 7.674, 7.174], [7.779, 2.079, 5.717], [0.487, 0.898, 7.545], [7.501, 8.947, 9.48], [7.518, 9.258, 16.73], [7.997, 10.326, 7.425], [5.934, 3.531, 6.699], [3.774, 6.914, 6.129], [7.823, 2.768, 9.526], [0.761, 10.308, 11.093], [3.548, 7.699, 10.679], [7.532, 3.424, 6.641], [6.477, 4.029, 11.75], [3.947, 5.738, 8.88], [5.308, 9.598, 5.769], [4.627, 8.132, 5.417], [0.841, 7.464, 6.52], [4.285, 0.281, 5.351], [10.231, 4.964, 12.798], [8.243, 8.564, 11.947], [1.654, 9.93, 14.333], [0.292, 0.231, 13.918], [4.343, 5.45, 5.665], [10.379, 6.544, 9.186], [4.795, 6.82, 11.177], [8.731, 3.119, 10.724], [1.657, 3.698, 11.522], [4.078, 3.091, 10.616], [2.699, 5.18, 9.782], [9.729, 10.211, 10.546], [1.712, 0.873, 5.286], [10.191, 5.667, 14.274], [3.72, -0.017, 12.733], [3.189, 2.83, 20.523], [5.893, 7.98, 17.32], [7.749, 3.573, 16.673], [8.39, 8.077, 22.477], [0.829, 8.136, 17.349], [9.687, 2.826, 22.105], [1.775, 8.078, 21.004], [4.439, 2.826, 22.107], [5.91, 9.826, 20.715], [8.575, 2.899, 18.412], [9.915, 0.924, 18.688], [8.439, 6.325, 20.519], [8.682, 9.873, 18.414], [8.389, 1.079, 22.477], [9.686, 6.325, 22.105], [9.688, 9.825, 22.106], [7.024, 1.076, 21.002], [5.937, 0.967, 16.672], [2.093, 1.091, 18.857], [3.553, 2.788, 18.367], [4.367, 5.764, 12.362], [8.439, 9.825, 20.52], [3.141, 8.079, 22.48], [8.881, 2.63, 15.201], [7.725, 1.166, 15.776], [3.14, 4.583, 22.481], [1.774, 4.579, 21.006], [3.375, 6.261, 18.421], [1.625, 9.04, 11.853], [0.331, 4.576, 22.527], [3.14, 1.079, 22.48], [8.39, 4.578, 22.478], [0.662, 6.328, 20.716], [7.243, 8.024, 18.883], [8.44, 2.826, 20.519], [5.583, 8.075, 22.525], [10.066, 9.763, 16.733], [5.912, 2.826, 20.716], [7.26, 4.649, 18.823], [4.438, 9.825, 22.106], [0.821, 1.014, 17.232], [3.372, 8.022, 13.677], [5.582, 1.076, 22.528], [4.704, 6.385, 16.807], [0.661, 2.826, 20.718], [0.661, 9.828, 20.717], [7.025, 4.576, 21.002], [9.86, 8.138, 18.802], [1.774, 1.078, 21.006], [8.65, 6.457, 18.329], [4.535, 8.003, 18.79], [7.024, 8.077, 21.002], [3.514, 9.83, 18.442], [2.064, 4.502, 18.864], [4.604, 1.053, 18.469], [3.189, 9.827, 20.522], [4.438, 6.325, 22.105], [5.91, 6.326, 20.715], [3.19, 6.329, 20.521], [7.337, 1.116, 18.624], [4.927, 9.655, 16.909], [0.332, 8.076, 22.529], [9.821, 4.832, 18.38], [6.288, 5.059, 14.809], [5.998, 4.654, 17.005], [8.262, 3.059, 13.458], [4.566, 4.58, 18.552], [0.332, 1.076, 22.529], [9.698, 7.17, 16.544], [5.582, 4.575, 22.527], [5.104, 2.849, 16.789], [0.106, 1.408, 14.99], [2.122, 2.776, 16.882], [5.532, 2.814, 11.011], [9.573, 9.663, 13.928], [2.802, 6.131, 13.745], [6.31, 10.176, 12.831], [1.002, 6.609, 14.478], [1.799, 6.261, 17.02], [1.706, 6.361, 11.969], [0.868, 4.405, 17.149], [8.785, 6.463, 14.33], [2.07, 8.033, 18.91], [5.277, 4.132, 13.362], [7.914, 3.452, 12.056], [8.769, 8.54, 15.329], [7.275, 6.427, 16.661], [2.21, 7.657, 11.286], [7.311, 6.258, 14.852], [10.106, 2.708, 17.102], [3.526, 4.429, 14.386], [5.043, 0.794, 14.908]]}, "run_times": ["melt and quench of 2 cells with the learned potential PET-MAD, 64 runs (164 atoms): 2,167 to 7,486 s each on 4 vCPUs (AMD EPYC, Intel Xeon).", "r²SCAN relaxation, 128 runs (164 atoms): 135 to 988 s each on 16 vCPUs (AMD EPYC, Intel Xeon).", "HSE06 single point, 4 runs (164 atoms): 730 to 1,393 s each on 16 vCPUs (AMD EPYC, Intel Xeon)."]}